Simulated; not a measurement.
{"step": "NH3* → NH2* + H*", "covered_by": "(Cp)*, 3 in the cell, or 1.7 a nm²", "abbreviations": {"Cp": "cyclopentadienyl, C5H5"}, "face": "Rh(211)", "about": "Part of a network of reactions for the thermal atomic layer deposition of Rh on itself. The slab was cut from the crystal at rev-vdW-DF2's lattice (a = 3.811 Å), and is 8.4 Å thick, with its lowest 50% of atoms held. It has (111) terraces three atoms wide, between (100) steps. In rev-vdW-DF2's tests of this slab with Cl, CO and an adatom, a finer k-mesh than the energies' moved an energy of adsorption by up to 0.02 eV (1.3%), a wider cell (where the site was the same) by 0.006 eV (0.4%), and more held layers by 0.03 eV (1.7%), where the percentages are of those energies' mean size. The clean slab has no moment in rev-vdW-DF2, but r²SCAN+rVV10 has a magnetic state that is 2 meV an atom lower, which isn't used.", "method": "Plane-wave PAW DFT in our DFT code. rev-vdW-DF2 made the structures and vibrations, from starts that learned potentials proposed, and r²SCAN+rVV10, optB88-vdW and RPBE are single points on those structures. optB88-vdW is close kin to rev-vdW-DF2, so their agreement shows little. RPBE has no dispersion, so it binds large fragments too weakly, to the slab and to each other. A star marks what is adsorbed. Energies are electronic, with no zero-point energy unless they say so. PET-MAD ran with D3 dispersion. The slab is Rh120, with its lowest 60 atoms held, in a cell of 1.78 nm² by 25 Å, with a dipole correction. Its k-mesh is 2×2 shifted for structures and 2×2 shifted for energies, which are extrapolated from a Gaussian smearing of 0.2 eV. Each energy had a search for lower electronic states. rev-vdW-DF2's also tested for a magnet, and the other methods have spin only where it found one. In a bond or a structure the slab's atoms are marked (s) and the layer's (l), and z is from the slab's highest atom under the layer alone. Atoms count as bonded within 1.22 times the sum of their covalent radii plus 0.1 Å, and hollows of different stacking aren't told apart. Wavenumbers are with the slab held still, so by the reduced mass the stretch of a bond to one of its atoms is too low, by up to about half where that atom is much the lighter. The layer is held still too, so the stretch of a heavy atom's bond to one of its light atoms can be several times too low. The layer's copies are spectators, and whatever the equation names is added to them. Every structure has that same count, which stay whole on the slab but are arranged anew, and its energy is taken against the layer alone, as its own search arranged it, which needn't be the lowest way. What is added can squeeze the spectators into the rest of a small cell, which can cost more than on a wide face at this coverage. Only a metal atom that is added, bare or in a complex, may bond to spectators, and not if one of its ligands is their like. Any other bond to one counts as another species, and so as another step. Whether such a layer would form, or last at a process's temperature, isn't tested here. Each reactant and product is at its lowest found, in a cell of its own with the whole layer.", "the_layer_alone_in_rev-vdW-DF2": {"copies_by_their_bonds": {"C to 1 Rh (×5)": 3}}, "search": "The learned potential PET-MAD began 18 scans and 40 guesses with the bonds half made, tried tops in 112 further arrangements of the spectators, and refined the lowest. DFT tried 3 of its lowest paths, and a lower one may exist. Moves between sites, of the spectators too, are taken to be faster than the step.", "known_errors": ["Against 15 barriers of small molecules on Ru, Rh, Ir and NiAl, derived from measurements (three are those of functionals that match molecular beams, one of them RPBE), the mean absolute error was 0.41 eV (46% of the mean size) in rev-vdW-DF2, 0.50 (55%) in r²SCAN+rVV10, 0.35 (39%) in optB88-vdW and 0.16 (18%) in RPBE. On average rev-vdW-DF2 put the 7 from the gas 0.56 eV (77%) too low, the 5 splittings on the surface 0.29 eV (31%) too low and the 3 recombinations 0.28 eV (22%) too high. In rev-vdW-DF2, 29 differences between them of over 0.2 eV (0.87 on average) were 58% off, and 86% had the right sign. So rev-vdW-DF2 missed our pass mark (0.2 eV and 25%, with differences under 50% off and 85% right in sign). RPBE met it. Trends between faces are barely tested. No measured case had a halogen, a precursor or a large ligand, or was on Mo or a silicide.", "That check is of clean faces. Among spectators only two values were checked, water's binding among O on Ru and CO's barrier to burning among O on Rh (with 0.44 of a layer, against the measured 0.5), and the mean absolute error was 0.18 eV (20% of the mean size) in rev-vdW-DF2, 0.33 (37%) in r²SCAN+rVV10, 0.18 (21%) in optB88-vdW and 0.27 (30%) in RPBE. These are too few for a pass.", "A lower arrangement may exist. A fragment that is no step's reactant has seldom had such a start.", "Of 161 random states and tops on covered faces, a search twice as long from another seed found one lower by over 0.1 eV for 29 (18%), by 1.12 eV at most, and only a higher one for 25. It found one for 1 of the 2 that had none.", "In 14 random cases with no spin in the narrower cells, VASP's r²SCAN+rVV10 gave the saddles' heights over their two ends within 0.008 eV of this program's on average (1.0% of their mean size), and 0.04 eV at worst."], "outcome": "The top is a saddle that was converged on DFT's forces, with a negative curvature along its mode. DFT relaxations from its two sides gave the structures before and after it. Those could stop at 0.05 eV/Å, so either may be a shelf and no true minimum.", "top_above_the_reactants_eV": {"covered": {"rev-vdW-DF2": 0.82, "r²SCAN+rVV10": 0.81, "optB88-vdW": 0.87, "RPBE": 0.91, "range": "0.10 eV, 12% of their mean size (0.06 eV without RPBE)"}, "clean": {"rev-vdW-DF2": 0.86, "r²SCAN+rVV10": 0.86, "optB88-vdW": 0.91, "RPBE": 0.97}}, "top_above_the_free_molecule_eV": {"covered": {"rev-vdW-DF2": -0.18, "r²SCAN+rVV10": -0.31, "optB88-vdW": -0.14, "RPBE": 0.43, "range": "0.74 eV, 279% of their mean size (0.17 eV without RPBE)", "signs": "differ, but only by RPBE's"}, "clean": {"rev-vdW-DF2": -0.34, "r²SCAN+rVV10": -0.47, "optB88-vdW": -0.29, "RPBE": 0.26}}, "top_above_the_products_eV": {"covered": {"rev-vdW-DF2": 1.32, "r²SCAN+rVV10": 1.4, "optB88-vdW": 1.34, "RPBE": 1.31, "range": "0.09 eV, 7% of their mean size (0.08 eV without RPBE)"}, "clean": {"rev-vdW-DF2": 1.21, "r²SCAN+rVV10": 1.29, "optB88-vdW": 1.23, "RPBE": 1.21}}, "reaction_energy_eV": {"covered": {"rev-vdW-DF2": -0.5, "r²SCAN+rVV10": -0.59, "optB88-vdW": -0.47, "RPBE": -0.4, "range": "0.19 eV, 39% of their mean size (0.12 eV without RPBE)", "signs": "agree"}, "clean": {"rev-vdW-DF2": -0.35, "r²SCAN+rVV10": -0.43, "optB88-vdW": -0.32, "RPBE": -0.24}}, "rise_of_the_top_from_the_clean_face_eV": {"rev-vdW-DF2": 0.16, "r²SCAN+rVV10": 0.16, "optB88-vdW": 0.16, "RPBE": 0.17, "range": "0.01 eV, 6% of their mean size (0.00 eV without RPBE)", "signs": "agree"}, "rates": {"about": "By transition-state theory, at kT/h over the highest in free energy of the top and the two sides, with no tunnelling, diffusion or count of equivalent paths. Where two fragments meet, a constant is per site, and is to be multiplied by both coverages. The adsorbate's atoms vibrate harmonically on a rigid slab, with imaginary modes and those under 50 cm⁻¹ raised to that, which understates the entropy of what is loosely bound. They leave out the layer's own vibrations and the entropy of its arrangements.", "°C": [200, 300, 400], "forward": {"rev-vdW-DF2_zero_point_change_to_the_top_eV": -0.16, "rev-vdW-DF2_prefactor_over_the_top_at_300_°C_per_s": "1.1e+12", "log10_rate_constant_per_s": {"rev-vdW-DF2": [5.0, 6.2, 7.1], "r²SCAN+rVV10": [5.1, 6.3, 7.2], "optB88-vdW": [4.5, 5.8, 6.7], "RPBE": [4.0, 5.4, 6.4], "range": [1.1, 0.9, 0.8], "range_without_RPBE": [0.6, 0.5, 0.5]}}, "backward": {"rev-vdW-DF2_zero_point_change_to_the_top_eV": -0.02, "rev-vdW-DF2_prefactor_over_the_top_at_300_°C_per_s": "1.3e+13", "log10_rate_constant_per_s": {"rev-vdW-DF2": [-0.8, 1.7, 3.4], "r²SCAN+rVV10": [-1.7, 1.0, 2.8], "optB88-vdW": [-1.0, 1.5, 3.3], "RPBE": [-0.8, 1.7, 3.4], "range": [0.9, 0.7, 0.6], "range_without_RPBE": [0.9, 0.7, 0.6]}}, "from_the_gas": {"about": "Of an ideal gas that is trapped at every collision, and then either leaves or takes this step, on 15 sites a nm². It assumes a free way to where the path begins, which may be a ready hole in the layer, so the real chance may be orders of magnitude lower.", "collisions_per_site_and_s_at_10_Pa": [20000.0, 18000.0, 16000.0], "log10_chance_per_collision_if_the_way_in_is_free": {"rev-vdW-DF2": [-0.5, -0.8, -1.0], "r²SCAN+rVV10": [0.0, -0.1, -0.3], "optB88-vdW": [-0.9, -1.1, -1.3], "RPBE": [-6.8, -6.1, -5.5], "range": [6.8, 6.0, 5.2], "range_without_RPBE": [0.9, 1.0, 1.0]}}}, "in_rev-vdW-DF2": {"apart": {"NH3*": "N to 1 Rh", "H*": "H to 2 Rh", "NH2*": "N to 2 Rh"}, "along_the_path": {"before": {"eV_against_the_top_on_the_structures_mesh": -0.78, "parting_N1–H4_Å": 1.02, "bonded": "N to 1 Rh"}, "top": {"eV_against_the_top_on_the_structures_mesh": 0.0, "parting_N1–H4_Å": 1.41, "bonded": "N to 2 Rh; H to 1 Rh"}, "after": {"eV_against_the_top_on_the_structures_mesh": -1.27, "parting_N1–H4_Å": 2.84, "bonded": "N to 2 Rh; H to 2 Rh"}}, "at_the_top": {"bonds_to_the_slab_Å": {"N1–Rh(s)": [2.13, 2.18], "H4–Rh(s)": [1.65]}, "own_bonds_Å": {"N1–H2": 1.02, "N1–H3": 1.03}, "bader_charge_e": -0.07, "bader_charges_e": {"N1": -0.95, "H2": 0.38, "H3": 0.38, "H4": 0.13}, "work_function_eV": {"the_layer_alone": 4.18, "with_it": 3.9}, "wavenumbers_cm-1": "1108i 72 253 304 425 580 905 1006 1472 1737 3338 3434", "to_the_nearest_spectators_Å": ["H3–H(l) 3.18", "H2–H(l) 3.46", "H4–H(l) 3.87"], "structure_Å": "N1 0.00 0.00 1.59; H2 -0.66 -0.03 2.38; H3 0.91 0.35 1.92; H4 0.38 -1.36 1.57; Rh(s) -0.69 1.21 -0.03; Rh(s) -0.12 -1.47 -0.01; H(l) 2.46 3.12 1.79; H(l) -2.68 2.76 2.09; H(l) 3.58 -3.52 1.62"}}, "notes": ["Some of the clean face's values are from a cell of another width."], "doubts": ["The barrier to getting through the layer from the gas has no estimate here, and may be what limits this step."], "run_times": ["a search for a fragment's layers with the learned potential PET-MAD (220 atoms): 8,551 s on 16 vCPUs (AMD EPYC).", "anneals by molecular dynamics, and relaxations with a learned potential, and not DFT (150 atoms): 144 s on one shared H100.", "relaxations with a learned potential, and not DFT (150 atoms): 2 s on one shared H100.", "rev-vdW-DF2 relaxation of a slab in our DFT code, 5 runs (150 atoms): 359 to 1,028 s each on 16 vCPUs (AMD EPYC).", "rev-vdW-DF2 single point on a slab in our DFT code, with a search for lower electronic states, 4 runs (150 to 154 atoms): 117 to 520 s each on 16 vCPUs (AMD EPYC, Intel Xeon).", "a search for a fragment's poses with the learned potential PET-MAD (124 atoms): 209 s on 16 vCPUs (Intel Xeon).", "a search for a step's saddles with the learned potential PET-MAD, 2 runs (124 to 154 atoms): 1,199 to 2,430 s each on 16 vCPUs (AMD EPYC, Intel Xeon).", "a search for a fragment's poses among spectators with the learned potential PET-MAD (154 atoms): 713 s on 16 vCPUs (AMD EPYC).", "rev-vdW-DF2 search for a saddle and its ends in our DFT code, with the learned potential PET-MAD choosing the steps (154 atoms): 2,534 s on 16 vCPUs (AMD EPYC).", "r²SCAN+rVV10 single point on a slab in our DFT code, with a search for lower electronic states, 2 runs (150 to 154 atoms): 335 to 493 s each on 16 vCPUs (AMD EPYC).", "optB88-vdW single point on a slab in our DFT code, with a search for lower electronic states, 2 runs (150 to 154 atoms): 198 to 287 s each on 16 vCPUs (Intel Xeon).", "RPBE single point on a slab in our DFT code, with a search for lower electronic states, 2 runs (150 to 154 atoms): 78 to 90 s each on 16 vCPUs (AMD EPYC).", "rev-vdW-DF2 force constants of an adsorbate by finite differences in our DFT code (154 atoms): 1,367 s on 16 vCPUs (AMD EPYC)."]}